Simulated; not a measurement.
{"formula": "La6Ru2Ir", "space_group": "C2/m", "property": "plasma frequency and Fermi velocity", "method": {"name": "r²SCAN", "program": "The DFT code and BoltzTraP2 26.3.1", "known_error": "In our tests on 28 metals, its plasma frequencies missed the measured ones by 13% in the median and were mostly too high, most of all in the magnets Fe and FeSn, at 1.7 and 2.6 times the measured."}, "notes": ["BoltzTraP2 interpolated the bands from 1697 irreducible k-points. The sums over the Fermi surface are at 300 K, without spin–orbit coupling. The plasma frequency is Drude's, unscreened. All electrons are taken to have one mean free path λ, which isn't calculated. Correlations that make electrons heavier are left out.", "These are the figures of the magnetic order that is given, and can change much with that order."], "caution": "The crystal's structure or ground state is in some doubt; see the notes after the results.", "structure": {"cell": {"a": 6.474, "b": 10.9, "c": 7.316, "beta": 94.75}, "sites": [["La", "4i", 0.23, 0, 0.8432], ["La", "8j", 0.2309, 0.3265, 0.7069], ["Ru", "4g", 0, 0.2392, 0], ["Ir", "2c", 0, 0, 0.5]], "relaxed_in": "r²SCAN", "starting_structure": "a calculated one from the Alexandria database"}, "values": {"plasma_frequency_eV": 2.35, "rms_fermi_velocity_1e5_m_per_s": 2.75, "resistivity_times_mean_free_path_1e-16_ohm_m2": 26.7, "lowest_plasma_frequency_eV": 1.97, "highest_plasma_frequency_eV": 2.63, "resistivity_times_mean_free_path_along_best_axis_1e-16_ohm_m2": 23.0, "resistivity_times_mean_free_path_along_worst_axis_1e-16_ohm_m2": 34.3, "spin_polarisation_of_current_percent": 5}, "ground_state": {"method": "r²SCAN", "program": "dft", "energy_above_hull_meV_per_atom": 101, "magnetic_order": "ferromagnetic", "kind_of_order_is_decided_in_this_method": false}, "notes_on_the_results": {"notes": ["The plasma frequency is 2.63 eV at 12° from [10−1], 2.41 at 19° from [101] and 1.97 along b, with a root mean square of 2.35.", "The resistivity times λ is 23.0 × 10⁻¹⁶ Ω m² at 15° from [10−1], 25.1 at 22° from [101] and 34.3 along b, with a harmonic mean of 26.7.", "The mean plasma frequency is 1.71 eV for the majority spin and 1.62 eV for the minority spin, which add in squares. In these sums the two spins have 0.40 and 0.39 states per eV and atom, with root-mean-square velocities of 2.81 and 2.69 × 10⁵ m/s. With one relaxation time, the current's spin polarisation is 5%, in favour of the majority spin.", "The remaining notes are on the crystal's structure and ground state.", "The magnetic order is undecided, since the lowest states are too close to rank with confidence. DFT often gives a metal weak moments that the real one lacks, so this one's may not be real."]}, "run_times": {"this_property": ["r²SCAN single point with band energies, 9 runs (9 atoms, 360 k-points, spin-polarised): from 61 s (bands at 90 k-points) to 1.9 min (bands at 565 k-points) on 16 vCPUs (AMD EPYC), summing to 13 min.", "BoltzTraP2, band interpolation and Boltzmann transport, 4 runs (9 atoms): from 3 s (14 bands, 90 irreducible k-points) to 19 s (15 bands, 1,697 irreducible k-points) on 4 vCPUs (AMD EPYC), summing to 31 s.", "Together these used 3.5 vCPU-hours."]}}